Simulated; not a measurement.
{"formula": "NaAgZrSe3", "space_group": "P2_1/m", "property": "refractive index and optical absorption", "method": {"name": "r²SCAN by independent particles, moved to HSE06's gap, without excitons, local fields, phonons or spin–orbit coupling", "program": "dft", "known_error": "In our tests on 54 crystals with direct gaps over 1.2 eV, it missed the refractive index measured below the gap by 3% on average, while Abbe numbers were about a quarter too high, and absorption near the edge was often only half the measured."}, "notes": ["The onsets share the error of HSE06's gap. In our tests on nine compounds of Cu with an early transition metal, HSE06 was usually too wide, by 0.3 eV on average, and in two such oxides of Ag it was within 0.25.", "The remaining notes are on the crystal's structure and ground state.", "r²SCAN puts Cu's and Ag's filled d levels too high, so such a compound's gap is typically 0.6 to 1.1 eV too narrow, and can close."], "caution": "Some of these results are doubtful; see the notes after them.", "values": {"refractive_index_at_long_wavelengths": 2.82, "electronic_permittivity": 7.97, "refractive_index_at_589_nm": 3.41, "refractive_index_at_589_nm_by_polarisation": {"at 37° from c": 3.12, "at 52° from a": 3.38, "along b": 3.74}, "birefringence_at_long_wavelengths": 0.26, "birefringence_at_589_nm": 0.619, "abbe_number": null, "onset_of_direct_absorption_at_1_per_μm_eV": 1.68, "onset_above_band_gap_eV": 0.58, "onset_of_direct_absorption_at_10_per_μm_eV": 2.15, "direct_absorption_at_589_nm_per_μm": 9.1, "efficiency_of_an_ideal_solar_cell_0.5_μm_thick_by_direct_absorption_percent": 18.4}, "structure": {"cell": {"a": 7.772, "b": 3.93, "c": 9.707, "beta": 105.86}, "sites": [["Na", "2e", 0.257, 0.25, 0.2965], ["Ag", "2e", 0.0776, 0.25, 0.5998], ["Zr", "2e", 0.688, 0.25, 0.1661], ["Se", "2e", 0.0857, 0.25, 0.8658], ["Se", "2e", 0.5684, 0.25, 0.8663], ["Se", "2e", 0.7106, 0.25, 0.4458]], "relaxed_in": "r²SCAN", "starting_structure": "a calculated one from the Alexandria database"}, "ground_state": {"method": "r²SCAN", "program": "dft", "energy_above_hull_meV_per_atom": 16, "magnetic_order": "none"}, "notes_on_the_results": {"notes": ["Every transition is moved up by 0.44 eV, which makes the least direct gap 1.19 eV, as in HSE06. The band gap in HSE06 is 1.11 eV, and without phonons nothing is absorbed between the two.", "The transition across r²SCAN's least direct gap, at Γ, is forbidden or nearly so: its Kane energy 2|p|²/m is under 0.01 eV. The first transition at that point whose mean Kane energy is 1 eV or more lies 1.03 eV higher.", "Direct absorption that is under 1 per μm, but can still matter in a thick piece, begins at the least direct gap of 1.19 eV.", "Some polarisation reaches 1 per μm at 1.59 eV, and at 1.91 eV all of them do, a spread of 0.32 eV. The first polarisation lies along b and the last at 33° from a, 90° apart.", "Up to 8 eV, the mean ε₂, smoothed by 0.1 eV, has peaks of 10 at 3.3 eV and 9.3 at 5.1 eV.", "Light of 589 nm lies above the direct gap, so the index there is the real part of a complex one, which we haven't tested and which can change fast with the wavelength. The mean index rises by 0.1328 from 656 to 486 nm, for an Abbe number of 18.1, which doesn't count, since the crystal absorbs at or near those wavelengths.", "Sunlight (AM1.5G) offers 44.1 mA/cm² above the band gap of 1.11 eV, of which a film 500 nm thick on a mirror, with no reflection at its front, absorbs 25.1 by direct transitions. With only the radiative loss of a perfect absorber with that gap, a film's efficiency would be 18.4%."]}, "run_times": {"this_property": ["HSE06 single point with band energies (12 atoms, 70 k-points, bands at 2 k-points): 89 s on 16 vCPUs (Intel Xeon).", "HSE06 single point (12 atoms, 70 k-points): 21 s on 16 vCPUs (AMD EPYC).", "r²SCAN single point with independent-particle optics (12 atoms, 120 k-points, 60-point k-mesh for the optics, 151 bands, k·p interpolation between the k-points): 99 s on 4 vCPUs (Intel Xeon).", "r²SCAN single point with independent-particle optics (12 atoms, 120 k-points, 1 k-point for the optics, 29 empty bands): 44 s on 4 vCPUs (Intel Xeon).", "Together these used 39 vCPU-minutes."]}}